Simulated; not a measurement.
{"formula": "Sr2Cu4InGa3", "space_group": "P-4m2", "property": "orbital make-up of the electronic states", "method": {"name": "r²SCAN, with Löwdin's projections of the states", "program": "our DFT code", "known_error": "In our tests on 61 crystals, our DFT code and VASP agreed within 0.05 eV on a centre and 1 point on a share nine times in ten, but another choice of orbitals often changes a share by 10 to 60% of itself, and typically moves a centre by 0.1 eV, or by 0.3 for an early metal's d and 0.7 for a metal's p."}, "notes": ["Our DFT code projects the states on free atoms' orbitals, made orthogonal by Löwdin's method, and our own script averages over energy, so counts and shares are approximate.", "A shell's centre is the mean energy of the middle 80% of its filled states, over all its element's atoms, and its marks are the means around their 10% and 90% points. Its count includes its share of the bonds, so a formally empty shell has one too.", "Energies are from the Fermi level, and states are counted down to −12 eV, or −17 for In 5s, In 5p, Ga 4s and Ga 4p. A shell may have gaps between its marks, so its centre is a mean and needn't be a level. Weight in a distant band can pull a mark far out, and the centre too.", "Densities of states are of both spins, and are converged to about 5%, except beside narrow peaks and in dips. Those at the Fermi level are averaged over about 0.1 eV, so beside a steep edge they take in its tail.", "The rest of the states lies in shells that aren't named, such as most elements' outer s, or in no orbital, as between the atoms. Most metals' empty p shells aren't projected on, so their neighbours' counts and shares take in part of that weight.", "The empty d shell of Sr is projected on for the shares, and not for the counts.", "The d shell of Sr is wide enough to take in part of the neighbours' states, so its weight at the Fermi level can be too high.", "These states are calculated without spin–orbit coupling, which would split In 5p."], "values": {"filled_shells": {"Cu 3d": {"electrons_per_atom": 9.7, "centre_eV": -3.15, "lower_mark_eV": -3.8, "upper_mark_eV": -2.5}, "In 5s": {"electrons_per_atom": 1.3, "centre_eV": -5.54, "lower_mark_eV": -8.5, "upper_mark_eV": -1.6}, "In 5p": {"electrons_per_atom": 2.5, "centre_eV": -2.66, "lower_mark_eV": -7.0, "upper_mark_eV": -0.3}, "Ga 4s": {"electrons_per_atom": 1.5, "centre_eV": -6.18, "lower_mark_eV": -8.3, "upper_mark_eV": -1.6}, "Ga 4p": {"electrons_per_atom": 2.7, "centre_eV": -2.33, "lower_mark_eV": -5.3, "upper_mark_eV": -0.3}}, "states_at_the_fermi_level_per_eV_per_atom": 0.45, "mean_states_per_eV_per_atom_in_ranges_from_the_fermi_level": {"−1.5 to 0 eV": 0.46, "−0.3 to 0 eV": 0.51, "0 to 0.3 eV": 0.43, "0 to 1.5 eV": 0.37}, "shares_at_the_fermi_level_percent": {"Ga 4p": 43, "Sr 4d": 24, "In 5p": 10, "Cu 3d": 10, "Ga 4s": 3, "In 5s": 1, "the rest": 9}, "states_at_the_fermi_level_per_eV_per_atom_of_its_element": {"Sr 4d": 0.56, "Cu 3d": 0.11, "In 5s": 0.05, "In 5p": 0.47, "Ga 4s": 0.046, "Ga 4p": 0.64}}, "structure": {"cell": {"a": 4.347, "c": 10.354}, "sites": [["Sr", "2g", 0, 0.5, 0.2401], ["Cu", "1a", 0, 0, 0], ["Cu", "1b", 0.5, 0.5, 0], ["Cu", "2g", 0, 0.5, 0.6438], ["In", "1c", 0.5, 0.5, 0.5], ["Ga", "1d", 0, 0, 0.5], ["Ga", "2g", 0, 0.5, 0.8877]], "relaxed_in": "r²SCAN", "starting_structure": "a calculated one from the Alexandria database"}, "ground_state": {"method": "r²SCAN", "program": "our DFT code", "energy_above_hull_meV_per_atom": 67, "magnetic_order": "none"}, "notes_on_the_results": {"notes": ["Within 1.5 eV of the Fermi level the density of states, per eV and atom and averaged over about 0.1 eV, is highest (0.52) at −0.20 eV. Within 1.5 eV of the Fermi level it is lowest (0.30) at the upper end of that range."]}, "run_times": {"this_property": ["Our DFT code, r²SCAN single point with density of states, 2 runs (10 atoms, 256 k-points, 1,575-point k-mesh for the density of states): 23 to 36 s each on 16 vCPUs (AMD EPYC).", "Of these, the runs added for the analysis of the shells (methods run: r²SCAN) used 6.1 vCPU-minutes.", "Of these, the runs added for the analysis of the Fermi level (methods run: r²SCAN) used 9.6 vCPU-minutes.", "A calculation may also rest on runs that weren't added for it."]}}